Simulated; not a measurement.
{"formula": "BaSr3Ga", "space_group": "C2/m", "property": "electric field gradients and quadrupole couplings", "method": {"name": "r²SCAN", "program": "dft", "known_error": "These runs use the DFT code's usual PAW data, as the ground state did."}, "notes": ["The gradients are for atoms at rest. Vzz is the tensor's principal value of largest size. A coupling is the size of eQVzz/h, for the isotope's tabulated quadrupole moment Q (Stone, IAEA, INDC(NDS)-0833, 2021). A site's number counts its element's sites in the structure's order.", "The gradients are those of the magnetic state, whose order, uneven filling of the orbitals or slight distortion can give a site a gradient or an asymmetry that the structure's symmetry forbids. Where it makes a site's atoms differ, the largest is given. An NQR line leaves out the hyperfine field of that order, which would split it."], "caution": "Some of these results are doubtful; see the notes after them.", "values": {"sites": {"Ba": {"Vzz_1e21_V_per_m2": 6.49, "asymmetry": 0.8, "isotope": "137Ba", "quadrupole_coupling_size_MHz": 37.0, "highest_NQR_line_MHz": 20.4}, "Sr1": {"Vzz_1e21_V_per_m2": -3.22, "asymmetry": 0.48, "isotope": "87Sr", "quadrupole_coupling_size_MHz": 23.8, "highest_NQR_line_MHz": 3.89}, "Sr2": {"Vzz_1e21_V_per_m2": 3.27, "asymmetry": 0.12, "isotope": "87Sr", "quadrupole_coupling_size_MHz": 24.1, "highest_NQR_line_MHz": 4.01}, "Sr3": {"Vzz_1e21_V_per_m2": 5.95, "asymmetry": 0.39, "isotope": "87Sr", "quadrupole_coupling_size_MHz": 43.9, "highest_NQR_line_MHz": 7.23}, "Ga": {"Vzz_1e21_V_per_m2": -6.47, "asymmetry": 0.35, "Vzz_axis": "along b", "isotope": "69Ga", "quadrupole_coupling_size_MHz": 26.8, "highest_NQR_line_MHz": 13.7}}}, "structure": {"cell": {"a": 13.327, "b": 5.455, "c": 13.708, "beta": 112.28}, "sites": [["Ba", "4i", 0.1291, 0, 0.194], ["Sr", "4i", 0.1781, 0, 0.5683], ["Sr", "4i", 0.3571, 0, 0.0368], ["Sr", "4i", 0.4735, 0, 0.3337], ["Ga", "4i", 0.1544, 0, 0.807]], "relaxed_in": "r²SCAN", "starting_structure": "a calculated one from the Alexandria database"}, "ground_state": {"method": "r²SCAN", "program": "dft", "energy_above_hull_meV_per_atom": null, "magnetic_order": "antiferromagnetic"}, "notes_on_the_results": {"notes": ["By Löwdin's projections in the DFT code, Ga's p orbital along the axis of Vzz holds 0.96 electrons, and the two across it 0.81 each on average. These counts move charge from anions to cations, so they compare only between sites with like neighbours, and to about 0.03 electron. In our tests an imbalance of under 0.2 electron followed the gradient poorly.", "At Ba, Sr1, Sr2 and Sr3, a coarser mesh of k-points may change the gradient by up to a quarter, or by 0.04 × 10²¹ V/m² where it is small.", "The remaining notes are on the crystal's structure and ground state.", "DFT often gives a metal weak moments that the real one lacks, so this one's may not be real.", "We don't give the energy above the hull, which is in doubt."]}, "run_times": {"this_property": ["r²SCAN single point with electric field gradients (20 atoms, 288 k-points, spin-polarised): 5.1 min on 16 vCPUs (Intel Xeon).", "r²SCAN single point with electric field gradients on a coarser k-mesh as a check (20 atoms, 120 k-points, spin-polarised): 2.3 min on 16 vCPUs (Intel Xeon).", "r²SCAN single point, 2 runs (20 atoms, 120 k-points, spin-polarised): 6.7 to 13 min each on 16 vCPUs (AMD EPYC).", "Together these used 7.3 vCPU-hours."]}}